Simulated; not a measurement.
{"formula": "CsSnSb", "space_group": "P6_3mc", "property": "effective masses", "method": {"name": "r²SCAN+rVV10 without spin–orbit coupling or phonons, as the bare bands' conductivity masses, averaged over each edge's carriers at 300 K", "program": "The DFT code and BoltzTraP2 26.3.1", "known_error": "In our tests against HSE06 with spin–orbit coupling, r²SCAN's mean masses were 8% off for the electrons of 12 semiconductors and 13% off for the holes of nine, which were mostly too light."}, "notes": ["A carrier's mass is the harmonic mean over directions.", "The distance to the next band is the least at one k-point, among the states within 0.1 eV of the edge.", "Spin–orbit coupling on its heavy atoms can change the masses markedly.", "Coordinates of k are in the reciprocal axes of the conventional cell.", "The remaining notes are on the crystal's structure and ground state.", "With spin–orbit coupling a gap in r²SCAN+rVV10 is usually too narrow, so it needn't be nearer the real one than the gap without."], "caution": "The crystal's structure or ground state is in some doubt; see the notes after the results.", "structure": {"cell": {"a": 4.464, "c": 14.157}, "sites": [["Cs", "2b", "1/3", "2/3", 0], ["Sn", "2a", 0, 0, 0.2075], ["Sb", "2b", "1/3", "2/3", 0.3052]], "relaxed_in": "r²SCAN+rVV10", "starting_structure": "a calculated one, made by putting other elements into a structure from the Materials Project or the Crystallography Open Database and relaxing it with the learned potential PET-OMat"}, "values": {"electron_mass_mₑ": 0.15, "electron_masses_by_direction_mₑ": {"in the ab plane": 0.13, "along c": 0.18}, "electron_density_of_states_mass_mₑ": 0.14, "effective_density_of_conduction_states_at_300_K_per_cm3": 1.3e+18, "conduction_bottom_at": "Γ", "distance_to_the_next_conduction_band_eV": 0.35, "hole_mass_mₑ": 0.3, "hole_masses_by_direction_mₑ": {"in the ab plane": 0.62, "along c": 0.15}, "hole_density_of_states_mass_mₑ": 0.75, "effective_density_of_valence_states_at_300_K_per_cm3": 1.6e+19, "valence_top_at": "near k = (0.03, 0.02, 0)", "distance_to_the_next_valence_band_eV": 0.76}, "ground_state": {"method": "r²SCAN+rVV10", "program": "dft", "energy_above_hull_meV_per_atom": 0, "magnetic_order": "none"}, "notes_on_the_results": {"notes": ["The remaining notes are on the crystal's structure and ground state.", "In r²SCAN+rVV10, a gap as narrow as this crystal's is often half the real one, or less."]}, "run_times": {"this_property": ["r²SCAN+rVV10 single point with band energies, 3 runs (6 atoms, 147 k-points): from 14 s (bands at 24 k-points) to 24 s (bands at 81 k-points) on 4 vCPUs (Intel Xeon), summing to 56 s.", "r²SCAN+rVV10 single point with band energies, 4 runs (6 atoms, 147 k-points): from 8 s (bands at 141 k-points) to 26 s (bands at 320 k-points) on 16 vCPUs (Intel Xeon), summing to 69 s.", "BoltzTraP2, band interpolation and Boltzmann transport (6 atoms, 3 bands, 308 irreducible k-points): 11 s on 4 vCPUs (AMD EPYC).", "Together these used 23 vCPU-minutes."]}}